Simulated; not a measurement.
{"formula": "Rb4Mg3H10", "space_group": "Cmce", "property": "Bader charges", "method": {"name": "r²SCAN, with Bader's analysis of the density", "program": "our DFT code", "known_error": "In our tests on over 100 crystals, our DFT code's and VASP's mean charges of an element differed by 0.01 e in the median, and by about 0.3 e at most, in perchlorates, where our DFT code's match a calculation with all the electrons."}, "notes": ["A Bader charge is not an oxidation state: in a salt it's usually smaller, and in an alloy it also counts how the atoms share the space.", "Our own script averages the atoms' charges, and gives any maximum of the density on a bond between two like atoms of a non-metal or metalloid to those atoms.", "The remaining notes are on the crystal's structure and ground state.", "The gap in r²SCAN is typically 20 to 30% too narrow, by our tests."], "values": {"mean_charges_e": {"Rb": 0.8, "Mg": 1.65, "H": -0.81}, "mean_basin_volumes_Å3": {"Rb": 28.4, "Mg": 5.9, "H": 15.1}}, "structure": {"cell": {"a": 6.004, "b": 14.091, "c": 13.393}, "sites": [["Rb", "8f", 0, 0.04, 0.3611], ["Rb", "8f", 0, 0.243, 0.1042], ["Mg", "4a", 0, 0, 0], ["Mg", "8f", 0, 0.1239, 0.844], ["H", "8e", 0.25, 0.3856, 0.25], ["H", "8f", 0, 0.0252, 0.1447], ["H", "8f", 0, 0.2426, 0.3554], ["H", "16g", 0.2135, 0.0988, 0.9616]], "relaxed_in": "r²SCAN", "starting_structure": "a calculated one from the Materials Project"}, "ground_state": {"method": "r²SCAN", "program": "our DFT code", "energy_above_hull_meV_per_atom": 0, "magnetic_order": "none"}, "run_times": {"this_property": ["Our DFT code, r²SCAN single point with Bader charges (34 atoms, 80 k-points): 12 s on 16 vCPUs (AMD EPYC)."]}}